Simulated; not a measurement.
{"material": "CdPSe₃ on arsenene", "family": "stacked monolayers of unlike semiconductors", "design": {"first": "arsenene", "second": "CdPSe3"}, "what": "The band offsets of one monolayer on another. The barrier for an electron is the second sheet's conduction edge less the first's, and for a hole the first's valence edge less the second's. Where a sheet's two faces are of different elements, the one named last faces the other sheet. A polar sheet's free structure may be given either way up. No sheet's stability was tested. Structures are Cartesian, in Å.", "method": "Each free sheet is relaxed in r²SCAN+rVV10 within its structure type, after a rough relaxation in PBEsol. Its band edges against the vacuum are HSE06's, with r²SCAN's shift by spin–orbit coupling. A slightly strained common cell, relaxed in r²SCAN+rVV10, adds the dipole that joining makes. It stands for a twisted or incommensurate stack, on which the spacing and binding depend. The sheets' mixing of states and screening of each other are left out, as are excitons, and an alloy is one ordered cell. All is in VASP, without spin polarisation.", "check_against_measurements": {"summary": "No barrier for electrons was scored against a measurement in this family. Five between dichalcogenides of Mo, W or Pt were missed by 0.07 eV on average (Baranowski 2017, Li 2021, Catanzaro 2023, Zhao 2024, Zhang 2025). The one that was found for another sheet, from MoS₂ into BN, is converted from two measurements for holes that disagree (Xing 2020, Huberich 2026), and the calculation is 1.3 eV under their mean. The barrier for holes failed its check, mostly through doubtful measurements that it missed by up to 2.8 eV, as from WSe₂ into SnS₂ (Zribi 2019). It was 0.4 to 0.5 eV too small into BN from three dichalcogenides (Ulstrup 2019, Sushko 2020, Magorrian 2022), and 0.4 too large from MoSe₂ into PbI₂ (Xiao 2020). From WS₂ into GaS it is 0.97 eV, against 0.58 for stoichiometric GaS and 0.92 for a sulphur-poor film (Lu 2021). The least change below is a guess from those misses. No binding energy was checked.", "properties": {"barrier for electrons": {"bar": "unchecked", "least_change_taken_as_resolved": "0.6 eV"}}, "failed": {"barrier for holes": "an error in a change of 1.12 eV, against a bar of 0.35 and 1.07 for predicting no change, mostly through three doubtful measurements among nine"}}, "caution": "Some of these results are doubtful; see the notes after them.", "first": {"name": "arsenene", "formula": "As", "structure_type": "a buckled honeycomb", "edges_against_the_facing_vacuum_eV": {"r2SCAN": {"valence": -5.662, "conduction": -3.724}, "HSE06": {"valence": -5.839, "conduction": -3.596}, "HSE06_with_spin_orbit_shift": {"valence": -5.713, "conduction": -3.596}}, "edges_in_this_cell's_zone": ["Γ", "0.68 Å⁻¹ from Γ"], "gap_eV": 2.117, "least_direct_gap_eV": 2.726, "vacuum_rise_from_far_to_facing_side_eV": 0.0, "before_relaxing": {"symbols": ["As", "As"], "cell": [[3.5224, 0.0, 0.0], [-1.7612, 3.050488, 0.0], [0.0, 0.0, 15.236379]], "positions": [[0.0, 0.0, 7.0], [0.0, 2.033659, 8.236379]]}, "relaxed": {"symbols": ["As", "As"], "cell": [[3.564019, 0.0, 0.0], [-1.78201, 3.086531, 0.0], [0.0, 0.0, 15.377451]], "positions": [[0.0, 0.0, 7.0], [0.0, 2.057687, 8.377451]]}}, "second": {"name": "CdPSe3", "formula": "CdPSe3", "structure_type": "a honeycomb of cations around pairs of P, like FePS₃", "edges_against_the_facing_vacuum_eV": {"r2SCAN": {"valence": -5.884, "conduction": -4.01}, "HSE06": {"valence": -6.225, "conduction": -3.851}, "HSE06_with_spin_orbit_shift": {"valence": -6.217, "conduction": -3.848}}, "edges_in_this_cell's_zone": ["K", "Γ"], "gap_eV": 2.368, "least_direct_gap_eV": 2.608, "vacuum_rise_from_far_to_facing_side_eV": 0.0, "before_relaxing": {"symbols": ["Cd", "Cd", "Se", "Se", "Se", "Se", "Se", "Se", "P", "P"], "cell": [[6.65399, 0.0, 0.0], [-3.326995, 5.762524, 0.0], [0.0, 0.0, 17.541777]], "positions": [[0.0, 0.0, 8.876897], [3.326995, 1.920841, 8.66488], [-1.003358, 1.968342, 7.0], [1.120682, 2.036079, 10.541777], [-1.120682, 5.647286, 7.0], [-2.124039, 3.773946, 10.541777], [1.003358, 5.715023, 10.541777], [2.124039, 3.90942, 7.0], [0.0, 3.841683, 7.637101], [0.0, 3.841683, 9.904676]]}, "relaxed": {"symbols": ["Cd", "Cd", "Se", "Se", "Se", "Se", "Se", "Se", "P", "P"], "cell": [[6.523914, 1e-06, 0.0], [-3.261958, 5.649875, 0.0], [0.0, 0.0, 17.546954]], "positions": [[0.0, 0.0, 8.832811], [3.261957, 1.883292, 8.714143], [-1.013118, 1.935481, 7.0], [1.079222, 1.973647, 10.546954], [-1.079223, 5.559521, 7.0], [-2.09234, 3.728418, 10.546954], [1.013117, 5.597686, 10.546954], [2.09234, 3.804749, 7.0], [-0.0, 3.766584, 7.644017], [-0.0, 3.766584, 9.902937]]}}, "alignment": "type II, with electrons in CdPSe₃ and holes in arsenene, 1.80 eV apart", "barriers_from_first_into_second_eV": {"electron": -0.315, "hole": 0.567}, "stack": {"principal_strains": [[0.0077, 0.0077], [-0.0075, -0.0075]], "spacing_A": 3.606, "rigid_binding_meV_per_A2": 12.39, "rise_of_second_sheet_by_the_dipole_eV": -0.063, "before_relaxing": {"symbols": ["As", "As", "As", "As", "As", "As", "As", "As", "As", "As", "As", "As", "As", "As", "As", "As", "As", "As", "As", "As", "As", "As", "As", "As", "As", "As", "Cd", "Cd", "Se", "Se", "Se", "Se", "Se", "Se", "P", "P", "Cd", "Cd", "Se", "Se", "Se", "Se", "Se", "Se", "P", "P", "Cd", "Cd", "Se", "Se", "Se", "Se", "Se", "Se", "P", "P", "Cd", "Cd", "Se", "Se", "Se", "Se", "Se", "Se", "P", "P"], "cell": [[12.949418, 0.0, 0.0], [-6.474709, 11.214524, 0.0], [0.0, 0.0, 22.254405]], "positions": [[-2.988327, 10.351868, 7.0], [-1.494164, 8.914109, 8.377451], [0.498054, 9.489213, 7.0], [1.992218, 8.051453, 8.377451], [3.984436, 8.626557, 7.0], [5.478599, 7.188797, 8.377451], [7.470818, 7.763901, 7.0], [8.964981, 6.326142, 8.377451], [-1.992218, 6.901246, 7.0], [-0.498055, 5.463486, 8.377451], [1.494164, 6.03859, 7.0], [2.988327, 4.60083, 8.377451], [4.980545, 5.175934, 7.0], [6.474709, 3.738175, 8.377451], [8.466927, 4.313278, 7.0], [9.96109, 2.875519, 8.377451], [-0.996109, 3.450623, 7.0], [0.498054, 2.012863, 8.377451], [2.490273, 2.587967, 7.0], [3.984436, 1.150208, 8.377451], [5.976655, 1.725311, 7.0], [7.470818, 0.287552, 8.377451], [9.463036, 0.862656, 7.0], [4.48249, 10.63942, 8.377451], [0.0, 0.0, 7.0], [-4.980546, 9.776765, 8.377451], [-2.927355, 5.777262, 13.421594], [10.022063, 2.039087, 13.540262], [-0.761083, 5.687589, 15.254405], [-1.766559, 3.870297, 11.707451], [2.386559, 3.946052, 15.254405], [1.315476, 5.725466, 11.707451], [1.381082, 2.128761, 11.707451], [-0.695477, 2.090883, 15.254405], [0.31, 3.908174, 14.610388], [0.31, 3.908174, 12.351468], [3.547354, 5.777262, 13.421594], [3.547354, 2.039087, 13.540262], [5.713626, 5.687589, 15.254405], [4.70815, 3.870297, 11.707451], [8.861269, 3.946052, 15.254405], [7.790185, 5.725466, 11.707451], [7.855791, 2.128761, 11.707451], [5.779232, 2.090883, 15.254405], [6.784709, 3.908174, 14.610388], [6.784709, 3.908174, 12.351468], [0.31, 0.17, 13.421594], [6.784709, 7.646349, 13.540262], [-3.998437, 11.294851, 15.254405], [-5.003914, 9.477559, 11.707451], [-0.850795, 9.553314, 15.254405], [-1.921878, 11.332728, 11.707451], [-1.856272, 7.736023, 11.707451], [-3.932832, 7.698145, 15.254405], [-2.927355, 9.515436, 14.610388], [-2.927355, 9.515436, 12.351468], [6.784709, 0.17, 13.421594], [0.309999, 7.646349, 13.540262], [2.476272, 11.294851, 15.254405], [1.470795, 9.477559, 11.707451], [5.623914, 9.553314, 15.254405], [4.552831, 11.332728, 11.707451], [4.618437, 7.736023, 11.707451], [2.541877, 7.698145, 15.254405], [3.547354, 9.515436, 14.610388], [3.547354, 9.515436, 12.351468]]}, "relaxed": {"symbols": ["As", "As", "As", "As", "As", "As", "As", "As", "As", "As", "As", "As", "As", "As", "As", "As", "As", "As", "As", "As", "As", "As", "As", "As", "As", "As", "Cd", "Cd", "Se", "Se", "Se", "Se", "Se", "Se", "P", "P", "Cd", "Cd", "Se", "Se", "Se", "Se", "Se", "Se", "P", "P", "Cd", "Cd", "Se", "Se", "Se", "Se", "Se", "Se", "P", "P", "Cd", "Cd", "Se", "Se", "Se", "Se", "Se", "Se", "P", "P"], "cell": [[12.949418, 0.0, 0.0], [-6.474709, 11.214524, 0.0], [0.0, 0.0, 22.585489]], "positions": [[-2.980655, 10.360027, 7.018564], [-1.491076, 8.922665, 8.399187], [0.506739, 9.487917, 7.034242], [1.996011, 8.041639, 8.406248], [3.982252, 8.610081, 7.020977], [5.48751, 7.183996, 8.392746], [7.477081, 7.757728, 7.015919], [8.973305, 6.335246, 8.402531], [-1.985751, 6.906663, 7.030161], [-0.500235, 5.465981, 8.409064], [1.492438, 6.032275, 7.03498], [2.985598, 4.598646, 8.409949], [4.980087, 5.167265, 7.03327], [6.477454, 3.739684, 8.410765], [8.469559, 4.315016, 7.039229], [9.961149, 2.871463, 8.40649], [-1.005117, 3.458278, 7.028386], [0.485245, 2.008016, 8.386262], [2.483663, 2.595049, 7.025501], [3.975971, 1.157944, 8.396715], [5.979448, 1.72703, 7.038171], [7.471066, 0.283909, 8.41115], [9.456359, 0.861517, 7.030362], [4.485094, 10.626396, 8.380551], [-0.006698, 0.001619, 7.0], [-4.983448, 9.783841, 8.370974], [-2.929142, 5.777179, 13.734616], [10.020593, 2.039601, 13.848111], [-0.765929, 5.697702, 15.576808], [-1.768591, 3.867766, 11.989925], [2.397519, 3.947807, 15.580698], [1.327222, 5.737793, 11.998208], [1.400404, 2.121481, 12.019874], [-0.701027, 2.08659, 15.579727], [0.311287, 3.9109, 14.929077], [0.314028, 3.912532, 12.658632], [3.54684, 5.776898, 13.732409], [3.549729, 2.040957, 13.849065], [5.709852, 5.697232, 15.575216], [4.694059, 3.873961, 11.993731], [8.871246, 3.943924, 15.572641], [7.792958, 5.729278, 11.995399], [7.854404, 2.120372, 11.996013], [5.772147, 2.082145, 15.577579], [6.782665, 3.907322, 14.925289], [6.779916, 3.907978, 12.655463], [0.310302, 0.172433, 13.744899], [6.786418, 7.64282, 13.849701], [2.476399, 0.089372, 15.579168], [-5.016537, 9.472676, 12.02624], [-0.837233, 9.550863, 15.579594], [4.560893, 0.113676, 11.999951], [-1.858644, 7.712341, 12.010965], [-3.938158, 7.688439, 15.585489], [-2.925479, 9.512393, 14.93429], [-2.925746, 9.50841, 12.667136], [6.785761, 0.171895, 13.735821], [0.311716, 7.645262, 13.847613], [8.94485, 0.091749, 15.584206], [1.456748, 9.491074, 12.002789], [5.630815, 9.548109, 15.579012], [11.034671, 0.139122, 12.026262], [4.615506, 7.738943, 11.995325], [2.535381, 7.689079, 15.577342], [3.543471, 9.518228, 14.932639], [3.542182, 9.52135, 12.66456]]}}, "notes_on_the_results": {"warnings": ["One barrier is too near zero for this method to settle the type of alignment."]}, "run_times": ["r²SCAN+rVV10 relaxation of a free sheet in VASP, on 9×9 k-points (2 atoms): 162 s on 16 vCPUs (AMD EPYC).", "r²SCAN and HSE06 bands of a free sheet in VASP, on 18×18 k-points (2 atoms): 73 s on 16 vCPUs (AMD EPYC).", "r²SCAN bands of a free sheet with spin–orbit coupling in VASP, on 36×36 k-points (2 atoms): 79 s on 16 vCPUs (AMD EPYC).", "r²SCAN+rVV10 relaxation of a free sheet in VASP, on 5×5 k-points (10 atoms): 875 s on 16 vCPUs (AMD EPYC).", "r²SCAN and HSE06 bands of a free sheet in VASP, on 6×6 k-points (10 atoms): 151 s on 60 vCPUs (AMD EPYC).", "r²SCAN bands of a free sheet with spin–orbit coupling in VASP, on 6×6 k-points (10 atoms): 87 s on 60 vCPUs (AMD EPYC).", "r²SCAN+rVV10 search for the stack's spacing in VASP, on 2×2 k-points (66 atoms): 1,201 s on 60 vCPUs (AMD EPYC).", "r²SCAN+rVV10 relaxation of the stack in VASP, on 2×2 k-points (66 atoms): 600 s on 60 vCPUs (Intel Xeon).", "r²SCAN+rVV10 energy and dipole of the stack in VASP, on 2×2 k-points (66 atoms): 256 s on 60 vCPUs (Intel Xeon).", "r²SCAN+rVV10 energy and dipole of the stack's lower sheet in VASP, on 2×2 k-points (26 atoms): 97 s on 60 vCPUs (Intel Xeon).", "r²SCAN+rVV10 energy and dipole of the stack's upper sheet in VASP, on 2×2 k-points (40 atoms): 170 s on 60 vCPUs (Intel Xeon)."]}